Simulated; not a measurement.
{"formula": "NiPd14Zn", "space_group": "Amm2", "property": "relaxed structure and formation energy", "method": {"name": "r²SCAN", "program": "dft", "known_error": "On magnetic metals in our tests, it missed measured formation enthalpies by 0.08 eV per atom and volumes by 2% on average. Its competing phases and elements may have used any of our builds. Put on one zero, their energies agreed within 0.13 meV per atom in nine of ten, but about one magnetic run in fifty ended in another state."}, "notes": ["A learned potential took the relaxation's first steps, and DFT finished it. No distortion of lower symmetry was looked for, except any that an order of spins or orbitals brings, so the crystal may be unstable against one.", "The hull is built from a list of measured and predicted phases of these elements, in the same method. Most of those were relaxed by a learned potential and then loosely by DFT, which in a few left the potential's cell as it was.", "In our tests the cohesive energies of 22 transition metals missed by 0.4 eV per atom on average, and a compound carries its elements' errors in proportion.", "The states at the Fermi level are averaged over about 0.1 eV.", "A label such as Pd1 counts that element's sites, in the structure's order.", "The formation energy is relative to ferromagnetic fcc Ni, fcc Pd (ferromagnetic in r²SCAN, unlike the real metal; the moments lower that metal by about 10 meV per Pd atom) and hcp Zn.", "Our list of phases has no other structure of this formula, so none was compared.", "r²SCAN can give a metal moments that are too large, or that the real one lacks, and can choose the wrong order."], "values": {"formation_energy_eV_per_atom": -0.069, "energy_above_hull_meV_per_atom": 30, "cohesive_energy_eV_per_atom": 4.04, "band_gap_eV": 0.0, "states_at_fermi_level_per_eV_per_atom": 1.02, "unenhanced_sommerfeld_coefficient_mJ_per_K2_per_mol_of_atoms": 2.41, "density_g_per_cm3": 11.42, "volume_Å3_per_atom": 14.67, "magnetic_order": "ferromagnetic", "kind_of_order_is_decided_in_this_method": true, "net_moment_μB_per_formula_unit": 5.34, "dimensions_of_bonding": 3, "is_polar": true, "nearest_neighbours_Å": {"Ni–Pd": 2.62, "Pd–Zn": 2.65, "Pd–Pd": 2.71}, "neighbours": {"Ni": "10 Pd at 2.62 to 2.81 Å and 2 Zn at 2.76 Å [anticuboctahedron]", "Pd1, Pd2 and Pd6": "12 Pd at 2.73 to 2.84 Å [anticuboctahedron]", "Pd3": "11 Pd at 2.71 to 2.77 Å and 1 Ni at 2.81 Å [cuboctahedron]", "Pd4": "11 Pd (4 at 2.72, 6 at 2.76 and 1 at 2.77 Å) and 1 Zn at 2.76 Å [cuboctahedron]", "Pd5": "2 Zn at 2.70 and 2.78 Å, 8 Pd at 2.71 to 2.77 Å and 2 Ni at 2.71 and 2.77 Å [anticuboctahedron]", "Pd7": "1 Ni at 2.62 Å, 1 Zn at 2.65 Å and 10 Pd at 2.72 to 2.84 Å [cuboctahedron]", "Zn": "10 Pd at 2.65 to 2.78 Å and 2 Ni at 2.76 Å [anticuboctahedron]"}, "lowest_mixture_of_other_formulas": [{"formula": "Pd8Zn", "space_group": "I4/mmm", "share_of_atoms": 0.562, "formation_energy_eV_per_atom": -0.166, "structure_is_from": "OQMD"}, {"formula": "NiPd3", "space_group": "P4/mmm", "share_of_atoms": 0.25, "formation_energy_eV_per_atom": -0.023, "structure_is_by_analogy": true}, {"formula": "Pd", "share_of_atoms": 0.188}], "energy_above_that_mixture_meV_per_atom": 30}, "structure": {"cell": {"a": 8.978, "b": 5.525, "c": 9.463}, "sites": [["Ni", "2a", 0, 0, 0], ["Pd", "2b", 0.5, 0, 0.1498], ["Pd", "2b", 0.5, 0, 0.65], ["Pd", "4c", 0.2484, 0, 0.8198], ["Pd", "4c", 0.2486, 0, 0.3197], ["Pd", "4d", 0, 0.2492, 0.7464], ["Pd", "4e", 0.5, 0.2501, 0.9012], ["Pd", "8f", 0.2386, 0.2495, 0.0668], ["Zn", "2a", 0, 0, 0.4911]], "relaxed_in": "r²SCAN", "before_relaxation": {"source": "a calculated one from the Alexandria database", "space_group": "Amm2", "cell": {"a": 9.094, "b": 5.578, "c": 9.555}, "sites": [["Ni", "2a", 0, 0, 0], ["Pd", "2b", 0.5, 0, 0.1606], ["Pd", "2b", 0.5, 0, 0.6608], ["Pd", "4c", 0.2472, 0, 0.8314], ["Pd", "4c", 0.2484, 0, 0.3309], ["Pd", "4d", 0, 0.2498, 0.7537], ["Pd", "4e", 0.5, 0.2499, 0.9116], ["Pd", "8f", 0.2406, 0.2493, 0.0786], ["Zn", "2a", 0, 0, 0.5006]]}}, "run_times": {"relaxation_and_ground_state": ["The learned potential PET-OMat, first guess at the structure, which DFT may not use (16 atoms): 12 s on 4 vCPUs (AMD EPYC).", "r²SCAN single point, 2 runs (16 atoms): 30 s (180 k-points, light settings) and 35 s (48 k-points, spin-polarised) on 4 vCPUs (AMD EPYC).", "r²SCAN single point, 12 runs (spin-polarised): from 20 s (16 atoms, 180 k-points, light settings) to 8.0 min (32 atoms, 128 k-points, light settings) on 16 vCPUs, summing to 30 min.", "r²SCAN relaxation (16 atoms, 180 k-points, spin-polarised, 5 steps): 68 s on 16 vCPUs (AMD EPYC).", "r²SCAN single point with band energies (16 atoms, 1,008 k-points, bands at 188 k-points, spin-polarised): 2.3 min on 16 vCPUs (AMD EPYC).", "Together these used 8.9 vCPU-hours."]}}